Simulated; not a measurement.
{"formula": "Fe9ZnGe2", "space_group": "I4/mmm", "property": "electric field gradients and quadrupole couplings", "method": {"name": "r²SCAN", "program": "dft", "known_error": "In our tests on 74 crystals, none a known magnet or with a U, 83 quadrupole couplings lay typically 10% from the measured ones, but small ones can be far off, and in four salts with nearly degenerate d orbitals Fe's Mössbauer splittings were mostly 1.6 to 3 times too large."}, "notes": ["The gradients are for atoms at rest. Vzz is the tensor's principal value of largest size. A coupling is the size of eQVzz/h, for the isotope's tabulated quadrupole moment Q (Stone, IAEA, INDC(NDS)-0833, 2021). A site's number counts its element's sites in the structure's order.", "The gradients are those of the magnetic state, whose order, uneven filling of the orbitals or slight distortion can give a site a gradient or an asymmetry that the structure's symmetry forbids. Where it makes a site's atoms differ, the largest is given. An NQR line leaves out the hyperfine field of that order, which would split it.", "The remaining notes are on the crystal's structure and ground state.", "r²SCAN puts the magnetic metals Cr, Fe and Co too low in energy beside many of their compounds, so one that has been made can seem unstable, most of all where that element is among its competing phases.", "r²SCAN can give a metal moments that are too large, or that the real one lacks, and can choose the wrong order."], "caution": "Some of these results are doubtful; see the notes after them.", "structure": {"cell": {"a": 3.796, "c": 20.159}, "sites": [["Fe", "2a", 0, 0, 0], ["Fe", "4d", 0, 0.5, 0.25], ["Fe", "4e", 0, 0, 0.3326], ["Fe", "8g", 0, 0.5, 0.0832], ["Zn", "2b", 0, 0, 0.5], ["Ge", "4e", 0, 0, 0.1667]], "relaxed_in": "r²SCAN", "starting_structure": "a calculated one, made by putting other elements into a structure from the Materials Project or the Crystallography Open Database and relaxing it with the learned potential PET-OMat"}, "values": {"sites": {"Fe1": {"Vzz_1e21_V_per_m2": -0.37, "asymmetry": 0.0}, "Fe2": {"Vzz_1e21_V_per_m2": 2.56, "asymmetry": 0.0}, "Fe3": {"Vzz_1e21_V_per_m2": -3.14, "asymmetry": 0.0}, "Fe4": {"Vzz_1e21_V_per_m2": 2.64, "asymmetry": 0.17}, "Zn": {"Vzz_1e21_V_per_m2": 0.55, "asymmetry": 0.0, "Vzz_axis": "along c", "isotope": "67Zn", "quadrupole_coupling_size_MHz": 1.63, "highest_NQR_line_MHz": 0.49}, "Ge": {"Vzz_1e21_V_per_m2": 0.61, "asymmetry": 0.0, "isotope": "73Ge", "quadrupole_coupling_size_MHz": 2.89, "highest_NQR_line_MHz": 0.482}}}, "ground_state": {"method": "r²SCAN", "program": "dft", "energy_above_hull_meV_per_atom": 51, "magnetic_order": "ferromagnetic"}, "notes_on_the_results": {"notes": ["At Fe1, Fe2, Fe3, Fe4 and Ge, a coarser mesh of k-points may change the gradient by up to a quarter, or by 0.04 × 10²¹ V/m² where it is small."]}, "run_times": {"this_property": ["r²SCAN single point with electric field gradients, 2 runs (12 atoms, spin-polarised): 34 s (675 k-points) and 67 s (1,600 k-points) on 16 vCPUs (AMD EPYC)."]}}